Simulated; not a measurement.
{"formula": "Na2CoGeO4", "space_group": "Pmn2_1", "property": "lattice thermal conductivity", "of": {"temperature_K": 300}, "method": {"name": "the phonons' Boltzmann equation with three-phonon, four-phonon and isotope scattering but none by spins, and wave-like tunnelling between branches, on forces from r²SCAN+U", "program": "The DFT code, phono3py 4.13 and FourPhonon 1.3, with our own scripts for the force constants", "known_error": "In our test of r²SCAN near 300 K on 44 crystals that are bonded in three dimensions, it lay typically 13% above single crystals' measured values and 50% above polycrystals', and one in ten was off by a factor of 2. None of those was a metal or a magnet, or held hydrogen."}, "notes": ["The crystal is taken as perfectly ordered, and any mixing of its elements on one kind of site, as in a solid solution, would usually lower the conductivity, and greatly if their masses differ widely.", "The conductivity is a mean over directions, for the perfect lattice as it is at 0 K, whether or not that survives to this temperature.", "The force constants were fitted to the forces in 46 randomly displaced supercells, with Born charges found by perturbation theory with PBEsol+U, on the crystal as relaxed in that, with a U of 3.32 eV on Co.", "The strongest bonds set the cubic forces' share, which says little of a loosely held atom.", "The carriers' medians are weighted by the heat that each mode carries, and that of the free path needn't be the product of the other two. These medians follow whichever modes still carry the heat, so more scattering can raise them.", "The carriers' speed along a direction is only its part that way, and the figures that name no direction are of the mean.", "Branches are counted from the lowest at each wavevector.", "The phonons' mesh has 441 wavevectors, and a listed mode's share of the heat is that of all its equivalent wavevectors together. The modes nearest Γ also stand for the longer waves that the mesh misses, so their shares, and those of the lowest frequencies, depend on the mesh.", "Tunnelling between branches is in the conductivity, and is left out of the shares of the heat and of the medians.", "An element's sites are numbered in the order in which the structure lists them.", "The heat capacity and the diffusivity too are the vibrations' alone.", "Wavevectors q are in the reciprocal axes of the conventional cell.", "The remaining notes are on the crystal's structure and ground state.", "A real form can lie above another if it is made at high pressure or temperature. DFT can also misrank two forms, as r²SCAN puts rutile above anatase, and hcp Co above bcc.", "In our tests on oxides, the gap in r²SCAN with a U missed measured ones by 0.5 eV on average, and was about as often too wide as too narrow.", "r²SCAN+U can choose the wrong magnetic order, or give one to a crystal that really has none."], "caution": "Some of these results are doubtful; see the notes after them.", "values": {"conductivity_W_per_m_K": 9.7, "conductivity_by_axis_W_per_m_K": {"a": 14, "b": 6.1, "c": 9.5}, "isotopically_pure_conductivity_W_per_m_K": 9.8, "conductivity_in_100_nm_grains_W_per_m_K": 6.4, "conductivity_by_axis_within_one_100_nm_grain_W_per_m_K": {"a": 9.2, "b": 3.8, "c": 6.1}, "frequency_below_which_heat_is_carried_in_100_nm_grains_cm-1": {"50%": 79, "90%": 184}, "percent_of_heat_by_the_lowest_three_branches_in_100_nm_grains": 60, "lattice_thermal_diffusivity_mm2_per_s": 4.0, "isochoric_heat_capacity_MJ_per_m3_K": 2.44, "heat_carriers": {"median_free_path_nm": 46, "median_speed_km_per_s": 2.7, "median_lifetime_ps": 15, "percent_of_heat_capacity_that_carries_half_the_heat": 1.5}, "heat_carriers_along_the_best_direction": {"median_speed_km_per_s": 2.6, "median_lifetime_ps": 13, "percent_of_heat_capacity_that_carries_half_the_heat": 1.2}, "heat_carriers_along_the_worst_direction": {"median_speed_km_per_s": 2.2, "median_lifetime_ps": 19, "percent_of_heat_capacity_that_carries_half_the_heat": 0.42}, "frequency_below_which_heat_is_carried_cm-1": {"50%": 59, "90%": 158}, "percent_of_heat_by_frequency_cm-1": {"0 to 25": 10, "25 to 50": 26, "50 to 75": 25, "75 to 100": 15, "100 to 125": 6, "125 to 150": 6, "150 to 175": 4, "175 to 200": 3, "200 to 225": 2, "over 225": 3}, "percent_of_heat_by_branch": {"1": 25, "2": 31, "3": 16, "4": 6, "5": 2, "6": 2, "7 to 48": 18}, "modes_that_carry_the_most_heat": [{"branch": 2, "at": "q = (1/7, 1/7, 1/9)", "equivalent_wavevectors": 8, "frequency_cm-1": 42, "speed_km_per_s": 3.5, "lifetime_ps": 38, "percent_of_heat": 2.5}, {"branch": 2, "at": "q = (0, 1/7, 0)", "equivalent_wavevectors": 2, "frequency_cm-1": 23, "speed_km_per_s": 2.9, "lifetime_ps": 160, "percent_of_heat": 2.5}, {"branch": 2, "at": "q = (0, 0, 1/9)", "equivalent_wavevectors": 2, "frequency_cm-1": 20, "speed_km_per_s": 2.9, "lifetime_ps": 140, "percent_of_heat": 1.9}, {"branch": 3, "at": "q = (1/7, 0, 0)", "equivalent_wavevectors": 2, "frequency_cm-1": 46, "speed_km_per_s": 6.0, "lifetime_ps": 27, "percent_of_heat": 1.8}, {"branch": 3, "at": "q = (1/7, 0, 1/9)", "equivalent_wavevectors": 4, "frequency_cm-1": 55, "speed_km_per_s": 5.6, "lifetime_ps": 19, "percent_of_heat": 1.8}, {"branch": 2, "at": "q = (1/7, 0, 1/9)", "equivalent_wavevectors": 4, "frequency_cm-1": 33, "speed_km_per_s": 3.8, "lifetime_ps": 40, "percent_of_heat": 1.7}, {"branch": 2, "at": "q = (1/7, 1/7, 2/9)", "equivalent_wavevectors": 8, "frequency_cm-1": 53, "speed_km_per_s": 3.9, "lifetime_ps": 23, "percent_of_heat": 1.6}, {"branch": 3, "at": "q = (0, 0, 1/9)", "equivalent_wavevectors": 2, "frequency_cm-1": 40, "speed_km_per_s": 5.6, "lifetime_ps": 30, "percent_of_heat": 1.6}], "heat_capacity_weighted_anharmonic_linewidth_percent_of_frequency": 1.7, "cubic_forces_at_classical_thermal_displacements_percent_of_harmonic": 18, "four_phonon_percent_of_heat_carrying_phonons_scattering": 8, "tunnelling_percent_of_conductivity": 3}, "structure": {"cell": {"a": 6.395, "b": 6.217, "c": 5.347}, "sites": [["Na", "4b", 0.2466, 0.1638, 0], ["Co", "2a", 0, 0.353, 0.491], ["Ge", "2a", 0, 0.655, 0.9861], ["O", "2a", 0, 0.3991, 0.1241], ["O", "2a", 0, 0.6313, 0.6589], ["O", "4b", 0.2285, 0.8018, 0.0692]], "relaxed_in": "r²SCAN+U (U = 2.3 eV on Co)", "starting_structure": "a calculated one from the Materials Project"}, "ground_state": {"method": "r²SCAN+U", "program": "dft", "energy_above_hull_meV_per_atom": 28, "magnetic_order": "antiferromagnetic"}, "notes_on_the_results": {"notes": ["The forces are those of the antiferromagnetic state that was calculated, at 0 K. Its spins or orbitals then have less symmetry than the crystal, so the fit averages the force constants over their domains, and misses the harmonic forces by 0.3%. Heat that the spins carry is left out, and so is their scattering of phonons. That scattering would lower the lattice's part, above all where the spins are disordered. In our test at 300 K, MnF₂, MnO and MnTe, and NiO and Fe₂O₃ with a U, came out at 0.7 to 1.4 times their measured conductivities, but Cr₂O₃ at 3.4 times.", "The conductivity would be 9% higher without four-phonon scattering, and 3% lower in the relaxation-time approximation.", "Our own correction for the longest sound waves, which phono3py's mesh samples poorly, gives 11% of the conductivity.", "The grains' walls are taken to scatter every phonon. The conductivity in grains includes 0.32 W/(m K) of tunnelling, which was calculated again with the walls' scattering added to the modes' widths. The values by axis within one grain include tunnelling.", "Tunnelling isn't calculated again for the mean values without four-phonon scattering and with one isotope of each element, but is held at 0.31 W/(m K).", "By the fitted force constants, the lowest optical mode at Γ is 83 cm⁻¹, moving the atoms mostly along a, with 36% of its kinetic energy on Co, 25% on Ge, 22% on O (14% on O3) and 17% on Na; and the lowest mode of the waves that double the cell, at q = (0, 1/2, 0), is 25 cm⁻¹, moving the atoms mostly along a, with 30% of its kinetic energy on Ge, 26% on Co, 25% on O (13% on O3) and 18% on Na. Under 40 cm⁻¹ the fit can be off by tens of cm⁻¹, and can hide a weak instability. A mode can be low because its atoms are heavy, so these shares needn't show which atom is held most loosely. But a separate calculation by frozen waves gave 11 cm⁻¹ for the lowest mode of the waves that double the cell. So at least one of the two calculations is off there, and the conductivity may be too.", "In its harmonic spectrum, by frozen waves, a mode at Γ or on the zone's boundary is too soft, beside the calculation's noise, to be sure of its frequency or that it's real.", "The remaining notes are on the crystal's structure and ground state.", "The crystal lies 28 meV per atom above another structure of this formula, a measured one (COD 1530341) in space group Pc."]}, "run_times": {"this_property": ["Drawing of randomly displaced supercells: 2 s on 4 vCPUs (AMD EPYC).", "r²SCAN+U single point, 40 runs (spin-polarised): from 67 s (96 atoms, 4 k-points) to 7.2 min (96 atoms, 2×2×2 k-mesh) on 4 vCPUs, summing to 2.3 h.", "r²SCAN+U single point, 5 runs (160 atoms, spin-polarised): from 56 s to 1.8 min (both of those: 4 k-points) on 16 vCPUs, summing to 7.3 min.", "r²SCAN+U single point, 5 runs (160 atoms, spin-polarised): from 6 s (4 k-points) to 8 s (2×2×2 k-mesh) on one H100 GPU, summing to 32 s.", "PBEsol+U single point, 3 runs (32 atoms, spin-polarised): from 21 s (24 k-points) to 2.2 min (90 k-points) on 4 vCPUs, summing to 2.9 min.", "PBEsol+U search for the lowest filling of the orbitals (32 atoms, 8 k-points, spin-polarised, light settings): 62 s on 4 vCPUs (Intel Xeon 6975P-C).", "PBEsol+U relaxation (32 atoms, 24 k-points, spin-polarised, 5 steps): 35 s on 4 vCPUs (AMD EPYC 9R45).", "PBEsol+U single point with band energies, 2 runs (32 atoms, 90 k-points, spin-polarised): 4.3 min (bands at 72 k-points) and 6.3 min (bands at 5 k-points) on 4 vCPUs.", "PBEsol+U DFPT permittivity and Born charges with their ground state (32 atoms, 48 k-points, further k-points of its own for the field's response, spin-polarised): 3.0 min on 16 vCPUs (Intel Xeon 6975P-C).", "phono3py and FourPhonon, phonon Boltzmann transport with three-phonon scattering and randomly sampled four-phonon processes, after a fit of force constants to given forces (16 atoms, 441 three-phonon q-points): 3.3 min on 16 vCPUs (AMD EPYC).", "Together these used 14 vCPU-hours and 32 s of an H100."]}}